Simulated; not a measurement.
{"formula": "K3LaNp2Te6", "space_group": "C2/m", "property": "effective masses", "method": {"name": "r²SCAN+rVV10 without spin–orbit coupling or phonons, as the bare bands' conductivity masses, averaged over each edge's carriers at 300 K", "program": "The DFT code and BoltzTraP2 26.3.1", "known_error": "We have no test on magnets or on f bands, whose masses depend strongly on the functional."}, "notes": ["A carrier's mass is the harmonic mean over directions.", "The distance to the next band is the least at one k-point, among the states within 0.1 eV of the edge.", "A density-of-states mass is that of one band with both spins which would hold as many carriers.", "The moments are held in their order, which a real crystal may have lost at 300 K. Another order, even of nearly the same energy, can halve or double a heavy mass.", "In reality an actinide's 5f bands are much changed by spin–orbit coupling and by correlation, which are left out, so the figures for any edge that is made of them are only a rough guide.", "Coordinates of k are in the reciprocal axes of the conventional cell.", "The remaining notes are on the crystal's structure and ground state.", "A partly filled 5f shell has several states in r²SCAN, and a calculation can end in one that is up to 0.1 eV per atom above the lowest, with another gap and another ranking of the magnetic orders.", "The ground state's moments on neptunium are the spins alone, without the orbital moments that spin–orbit coupling brings. The real moments on neptunium, and their order, may be quite different, or they may vanish.", "Spin–orbit coupling, which is left out, splits the 5f bands of neptunium, and may change the band gap markedly.", "With moments on an open 5f shell, the gap in r²SCAN+rVV10 was typically one to two thirds of HSE06's in our tests, both without spin–orbit coupling, which may narrow them.", "r²SCAN+rVV10 can choose the wrong magnetic order, or give one to a crystal that really has none."], "caution": "Some of these results are doubtful; see the notes after them.", "values": {"electron_mass_mₑ": 0.53, "electron_masses_by_direction_mₑ": {"along b": 0.39, "at 8° from a": 0.57, "at 8° from the normal to the ab plane": 0.77}, "electron_density_of_states_mass_mₑ": 0.92, "effective_density_of_conduction_states_at_300_K_per_cm3": 2.2e+19, "conduction_bottom_at": "zone-boundary point k = (0, 1, 0)", "distance_to_the_next_conduction_band_of_its_spin_eV": 0.07, "distance_to_the_conduction_bottom_of_the_other_spin_eV": 0.3, "hole_mass_mₑ": 0.88, "hole_masses_by_direction_mₑ": {"at 13° from a": 0.43, "at 13° from the normal to the ab plane": 1.8, "along b": 1.9}, "hole_density_of_states_mass_mₑ": 0.63, "effective_density_of_valence_states_at_300_K_per_cm3": 1.3e+19, "valence_top_at": "Γ", "distance_to_the_next_valence_band_of_its_spin_eV": 0.1, "distance_to_the_valence_top_of_the_other_spin_eV": 0.91}, "structure": {"cell": {"a": 7.992, "b": 13.872, "c": 8.517, "beta": 108.36}, "sites": [["K", "2a", 0, 0, 0], ["K", "4g", 0, 0.3349, 0], ["La", "2d", 0, 0.5, 0.5], ["Np", "4h", 0, 0.1669, 0.5], ["Te", "4i", 0.2336, 0, 0.7176], ["Te", "8j", 0.242, 0.3311, 0.7183]], "relaxed_in": "r²SCAN+rVV10", "starting_structure": "a calculated one from the Alexandria database"}, "ground_state": {"method": "r²SCAN+rVV10", "program": "dft", "energy_above_hull_meV_per_atom": 0, "magnetic_order": "ferromagnetic", "kind_of_order_is_decided_in_this_method": false}, "notes_on_the_results": {"notes": ["HSE06 puts the conduction bottom at zone-boundary point k = (0.5, 0.5, −0.5), so the electrons' masses may differ from these.", "The remaining notes are on the crystal's structure and ground state.", "The magnetic order is undecided, since the states that were compared may fill their orbitals differently.", "The gap depends on the magnetic order: on the k-points of the final runs in r²SCAN+rVV10, an order with opposed spins at +2.6 meV per Np has a gap about 0.3 eV wider than the given order's."]}, "run_times": {"this_property": ["r²SCAN+rVV10 single point with band energies, 3 runs (12 atoms, 128 k-points, bands at 39 k-points, spin-polarised): 47 s to 19 min each on 16 vCPUs, summing to 22 min.", "r²SCAN+rVV10 single point with band energies, 5 runs (12 atoms, 128 k-points, spin-polarised): from 10 min (bands at 277 k-points) to 14 min (bands at 257 k-points) on 32 vCPUs (Intel Xeon), summing to 59 min.", "BoltzTraP2, band interpolation and Boltzmann transport (12 atoms, 10 bands, 799 irreducible k-points): 25 s on 4 vCPUs (AMD EPYC).", "Together these used 37 vCPU-hours."]}}